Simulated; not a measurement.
{"formula": "La14YIn", "space_group": "P4/mmm", "property": "Bader charges", "method": {"name": "r²SCAN, with Bader's analysis of the density", "program": "our DFT code", "known_error": "In our tests on over 100 crystals, our DFT code's and VASP's mean charges of an element differed by 0.01 e in the median, and by about 0.3 e at most, in perchlorates, where our DFT code's match a calculation with all the electrons."}, "notes": ["Sites are numbered by element in the order of the structure's list, and are given only where an element's atoms differ by 0.05 e or more.", "A Bader charge is not an oxidation state: in a salt it's usually smaller, and in an alloy it also counts how the atoms share the space.", "Our own script averages the atoms' charges, and gives any maximum of the density on a bond between two like atoms of a non-metal or metalloid to those atoms.", "Electrons between the atoms, as in an electride, count as an atom's unless the density has a maximum there."], "structure": {"cell": {"a": 7.368, "c": 10.473}, "sites": [["La", "1a", 0, 0, 0], ["La", "1c", 0.5, 0.5, 0], ["La", "2e", 0, 0.5, 0.5], ["La", "2f", 0, 0.5, 0], ["La", "8r", 0.2561, 0.2561, 0.2556], ["Y", "1b", 0, 0, 0.5], ["In", "1d", 0.5, 0.5, 0.5]], "relaxed_in": "r²SCAN", "starting_structure": "a calculated one from the Alexandria database"}, "values": {"mean_charges_e": {"La": 0.09, "Y": 0.33, "In": -1.6}, "charges_of_unlike_sites_e": {"La1": -0.11, "La2": -0.01, "La3": 0.05, "La4": 0.0, "La5": 0.16}, "mean_basin_volumes_Å3": {"La": 35.5, "Y": 30.5, "In": 41.2}}, "ground_state": {"method": "r²SCAN", "program": "our DFT code", "energy_above_hull_meV_per_atom": 26, "magnetic_order": "none"}, "run_times": {"this_property": ["Our DFT code, r²SCAN single point with Bader charges (16 atoms, 392 k-points): 27 s on 16 vCPUs (AMD EPYC)."]}}